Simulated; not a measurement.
{"formula": "LaPd2H3", "space_group": "Cc", "property": "Bader charges", "method": {"name": "r²SCAN, with Bader's analysis of the density", "program": "our DFT code", "known_error": "In our tests on over 100 crystals, our DFT code's and VASP's mean charges of an element differed by 0.01 e in the median, and by about 0.3 e at most, in perchlorates, where our DFT code's match a calculation with all the electrons."}, "notes": ["Sites are numbered by element in the order of the structure's list, and are given only where an element's atoms differ by 0.05 e or more.", "A Bader charge is not an oxidation state: in a salt it's usually smaller, and in an alloy it also counts how the atoms share the space.", "Our own script averages the atoms' charges, and gives any maximum of the density on a bond between two like atoms of a non-metal or metalloid to those atoms."], "caution": "The crystal's structure or ground state is in some doubt; see the notes after the results.", "values": {"mean_charges_e": {"La": 1.73, "Pd": -0.4, "H": -0.31}, "charges_of_unlike_sites_e": {"H1": -0.34, "H2": -0.3, "H3": -0.28}, "mean_basin_volumes_Å3": {"La": 21.7, "Pd": 19.5, "H": 6.2}}, "structure": {"cell": {"a": 7.277, "b": 8.329, "c": 5.312, "beta": 100.07}, "sites": [["La", "4a", 0, 0.1962, 0], ["Pd", "4a", 0.179, 0.4709, 0.662], ["Pd", "4a", 0.3126, 0.0326, 0.7975], ["H", "4a", 0.1829, 0.0994, 0.4961], ["H", "4a", 0.3159, 0.4218, 0.974], ["H", "4a", 0.4449, 0.1258, 0.0837]], "relaxed_in": "r²SCAN", "starting_structure": "a calculated one from the Alexandria database"}, "ground_state": {"method": "r²SCAN", "program": "our DFT code", "energy_above_hull_meV_per_atom": 54, "magnetic_order": "none"}, "notes_on_the_results": {"notes": ["The remaining notes are on the crystal's structure and ground state.", "Started from a learned potential's guess instead, DFT relaxes the crystal into another form, with space group Imma and 13.04 Å³ per atom, which is 30 meV per atom lower, and which the energy above the hull doesn't count.", "At its size, the gap in r²SCAN is typically 20 to 40% too narrow, by our tests, and can be under half the real one."]}, "run_times": {"this_property": ["Our DFT code, r²SCAN single point with Bader charges (12 atoms, 250 k-points): 32 s on 4 vCPUs (AMD EPYC)."]}}